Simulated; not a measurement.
{"formula": "CeFe3(BO3)4", "space_group": "R32", "property": "effective masses", "method": {"name": "r²SCAN+U without spin–orbit coupling or phonons, as the bare bands' conductivity masses, averaged over each edge's carriers at 300 K", "program": "The DFT code and BoltzTraP2 26.3.1"}, "notes": ["A carrier's mass is the harmonic mean over directions.", "The distance to the next band is the least at one k-point, among the states within 0.1 eV of the edge.", "The moments are held in their order, which a real crystal may have lost at 300 K. Another order, even of nearly the same energy, can halve or double a heavy mass.", "Values are capped at 50 mₑ. A heavier mass is only rough, and the interpolation's noise can make it far too light.", "These masses can depend strongly on the U, and with the same U two codes differed by a quarter in one of our tests. Real carriers in such a crystal may hop as small polarons, which are left out.", "The remaining notes are on the crystal's structure and ground state.", "In our tests on oxides, the gap in r²SCAN with a U missed measured ones by 0.5 eV on average, and was about as often too wide as too narrow.", "r²SCAN+U can choose the wrong magnetic order, or give one to a crystal that really has none."], "caution": "Some of these results are doubtful; see the notes after them.", "values": {"electron_mass_mₑ": 40, "electron_masses_by_direction_mₑ": {"in the ab plane": 36, "along c": "over 50"}, "electron_density_of_states_mass_mₑ": 21, "effective_density_of_conduction_states_at_300_K_per_cm3": 2.5e+21, "distance_to_the_next_conduction_band_of_its_spin_eV": 0.0, "hole_mass_mₑ": "over 50", "hole_masses_by_direction_mₑ": {"in the ab plane": "over 50", "along c": "over 50"}, "hole_density_of_states_mass_mₑ": 27, "effective_density_of_valence_states_at_300_K_per_cm3": 3.6e+21, "distance_to_the_next_valence_band_of_its_spin_eV": 1.82}, "structure": {"cell": {"a": 9.626, "c": 7.667}, "sites": [["Ce", "3a", 0, 0, 0], ["Fe", "9d", 0.5504, 0, 0], ["B", "3b", 0, 0, 0.5], ["B", "9e", 0.4464, 0, 0.5], ["O", "9e", 0.5897, 0, 0.5], ["O", "9e", 0.8564, 0, 0.5], ["O", "18f", 0.0257, 0.2154, 0.1865]], "relaxed_in": "r²SCAN+U (U = 1 eV on Ce and 2.5 eV on Fe)", "starting_structure": "a calculated one from the Alexandria database"}, "ground_state": {"method": "r²SCAN+U", "program": "dft", "energy_above_hull_meV_per_atom": 11, "magnetic_order": "antiferromagnetic"}, "notes_on_the_results": {"notes": ["Electrons: 35.5 mₑ in the ab plane and 56 along c, with a harmonic mean of 40.4. Their density-of-states mass, with all bands and valleys, is 21.4 mₑ. At the edge's own wavevector, the next band of its spin lies 0.08 eV higher. Among the states within 0.1 eV of the edge, that vertical distance falls to zero.", "Holes: 1200 mₑ in the ab plane and 710 along c, with a harmonic mean of 980. Their density-of-states mass, with all bands and valleys, is 27.4 mₑ. At the edge's own wavevector, the next band of its spin lies 2.16 eV lower. Among the states within 0.1 eV of the edge, that vertical distance falls to about 1.82 eV.", "The gap of these bands, 0.79 eV, is well under HSE06's, 2.31, but HSE06 can overstate the gaps of such compounds, so either may be the nearer.", "The conduction band may be cerium's 4f, which r²SCAN misplaces.", "The magnetic cell is twice as large as the crystal's primitive cell. That folds the bands, so the next band can be the same one, brought from another wavevector."], "on_the_method": {"known_error": "We have no test on magnets or on bands as narrow as its electrons' and holes', whose masses depend strongly on the functional and the U, and whose real carriers often hop as small polarons."}}, "run_times": {"this_property": ["r²SCAN+U single point with band energies, 4 runs (40 atoms, 108 k-points, spin-polarised): from 62 s (bands at 47 k-points) to 8.9 min (bands at 320 k-points) on 16 vCPUs, summing to 16 min.", "BoltzTraP2, band interpolation and Boltzmann transport (40 atoms, 20 bands, 33 irreducible k-points): 5 s on 4 vCPUs (AMD EPYC).", "Together these used 4.3 vCPU-hours."]}}